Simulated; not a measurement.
{"formula": "VO(PO4)", "space_group": "P4/n", "property": "doping limits", "method": {"name": "r²SCAN+rVV10 supercells of the charged native defects, at one k-point, corrected for their size, and set against HSE06's band edges", "program": "VASP 6.6.1, with our DFT code for the band edges and the permittivity, and pydefect 0.10.1 for the correction", "known_error": "Where two crystals' limits differed by 0.75 eV or more, the one with the lower value had reached the higher measured carrier density in 26 of 26 p-type pairs, mostly against three oxides, and 36 of 47 n-type ones, and in wide gaps the limits can be too hopeful by 0.7 eV or more."}, "notes": ["A limit is the Fermi level at which the first of these native defects costs nothing, and says nothing of whether a dopant dissolves or is shallow.", "The remaining notes are on the crystal's structure and ground state.", "The gap in r²SCAN+rVV10 is typically 20 to 30% too narrow, by our tests."], "caution": "Some of these results are doubtful; see the notes after them.", "values": {"host_band_gap_eV": 3.1, "p_type_limit_above_valence_band_eV": 1.32, "n_type_limit_below_conduction_band_eV": -0.88, "growth_for_these_limits": "the best for each doping", "are_only_lower_bounds": true}, "structure": {"origin_choice": 2, "cell": {"a": 6.16, "c": 4.156}, "sites": [["V", "2c", 0.25, 0.25, 0.1235], ["P", "2a", 0.25, 0.75, 0], ["O", "2c", 0.25, 0.25, 0.7458], ["O", "8g", 0.0486, 0.7272, 0.7845]], "relaxed_in": "r²SCAN+rVV10", "starting_structure": "a calculated one from the Materials Project"}, "ground_state": {"method": "r²SCAN+rVV10", "program": "our DFT code", "energy_above_hull_meV_per_atom": 21, "magnetic_order": "none"}, "notes_on_the_results": {"notes": ["The limits are from vacancies of V, P and O; the vacancy of a whole PO₄ ion; interstitial V, P and O; the antisites O on V, O on P, V on O and P on O. Net charges are in brackets, with any spin. With its electrons paired, each is taken at its usual charges, or, if it has none, at growing charges of both signs, up to one that is too great for it, and beyond 4 only as far as its ions' full charges lead. Unpaired electrons are tried where one of those states has a level for them. A listed state needn't be the defect's stable one anywhere in the gap, and at a high charge may include carriers that the host traps beside it. No molecular ion was calculated as an interstitial. The supercell has 84 atoms, and its images lie 9.7 Å apart. There, at one mean-value k-point, away from Γ, VASP relaxed 118 defect structures with PBEsol, and then, with r²SCAN+rVV10, each defect's best at each charge that it held. A relaxation stops, often at its first step in the second functional, once it is predicted to gain under 4 meV more in the first or 8 meV in the second, and that gain is counted. One that runs out of steps may have up to 50 meV left. The size correction (after Kumagai and Oba) uses a static permittivity of 3.8 to 18.3 by axis.", "Aligned by the mean electrostatic potential, HSE06's valence-band top lies 0.73 eV below r²SCAN+rVV10's, and its conduction-band bottom 0.56 eV above r²SCAN+rVV10's, whose gap is 1.81 eV with the supercell's settings. HSE06 can make a gap this wide too narrow, and both limits too hopeful. In our tests the limits were up to 0.7 eV too hopeful in main-group oxides and nitrides, and the gaps fell shortest in salts, while those of titanates and a tantalate were about right. The chemical potentials are bounded by the crystal's competing phases, calculated in our DFT code with r²SCAN+rVV10 at 0 K, and by O₂ at 1000 K and 1 bar, with free energies from CODATA and the NIST-JANAF tables. Any lower form of its own formula is ignored.", "p-type limit: 1.32 eV, counted from the valence-band top into the gap. With the Fermi level there, the O vacancy (2+) costs nothing. This is in the growth that favours p-type doping most, with chemical potentials, counted from the elements at 0 K, of −6.45 eV for V, −5.24 eV for P and −1.10 eV for O, in equilibrium with O₂ gas at 1000 K and 1 bar and solid VP₂O₇ from Alexandria.", "In that growth, with the Fermi level at the valence-band top, the formation energies, in the order in which the donors would pin it, are −2.65 eV for the O vacancy (2+), −1.23 eV for the O vacancy (+, spin 1/2), −3.92 eV for interstitial V (4+, spin 1/2), −5.44 eV for V on O (6+, spin 1/2), −4.33 eV for interstitial V (5+), −5.67 eV for V on O (7+), −1.93 eV for the PO₄ vacancy (3+), −3.07 eV for interstitial P (5+), −1.93 eV for interstitial P (4+, spin 1/2), −1.15 eV for P on O (5+), −0.63 eV for V on O (5+, spin 1), −0.09 eV for V on O (4+, spin 1/2), 0.02 eV for P on O (4+, spin 1/2), 1.22 eV for V on O (3+, spin 1), 2.44 eV for P on O (3+), 2.51 eV for V on O (2+, spin 3/2), 2.78 eV for P on O (2+, spin 1/2), 5.77 eV for O on P (3+), 5.36 eV for O on P (2+, spin 1/2), 4.38 eV for V on O (+, spin 2), 6.69 eV for O on P (+), 7.04 eV for P on O (+) and 9.90 eV for O on V (+). Where a defect costs more at a greater charge, by these energies it never takes that charge with the Fermi level in the gap. Around the O vacancy (2+), its nearest V (at first 1.57 Å away) moves about 0.85 Å outwards.", "n-type limit: −0.88 eV, counted from the conduction-band bottom into the gap, and so inside the band. Only with the Fermi level there would the P vacancy (5−) cost nothing. This is in the growth that favours n-type doping most, with chemical potentials, counted from the elements at 0 K, of −5.03 eV for V, −4.28 eV for P and −1.58 eV for O, in equilibrium with solid VP₂O₇ from Alexandria and solid V₄O₅(PO₄)₂ from the Materials Project. The limit depends on how stable solid VP₂O₇ really is, for which only a predicted structure was used.", "In that growth, with the Fermi level at the conduction-band bottom, the formation energies, in the order in which the acceptors would pin it, are 4.42 eV for the P vacancy (5−), 5.27 eV for the V vacancy (5−), 5.13 eV for the P vacancy (4−, spin 1/2), 2.77 eV for interstitial O (2−), 5.71 eV for the V vacancy (4−, spin 1/2), 7.41 eV for O on P (5−), 8.08 eV for O on V (5−), 6.86 eV for O on P (4−, spin 1/2), 6.73 eV for O on V (3−, spin 1), 7.39 eV for O on P (3−), 3.60 eV for interstitial O (−, spin 1/2), 7.62 eV for O on V (2−, spin 1/2), 7.79 eV for O on P (2−, spin 1/2), 7.50 eV for P on O (−), 8.93 eV for O on V (−) and 9.23 eV for O on P (−). Where a defect costs more at a greater charge, by these energies it never takes that charge with the Fermi level in the gap. Around the P vacancy (5−), its 4 nearest O (at first 1.54 Å away) move about 0.2 Å outwards.", "O on V (3+), O on V (2+), P on O (7+) and P on O (6+) are left out, since each doesn't hold that charge here, and takes electrons from the valence band or from distant atoms. O on V (7−), O on V (4−), O on V (6−), O on P (7−), O on P (6−), V on O (−), P on O (3−) and P on O (2−) are left out, since each doesn't hold that charge here, and gives electrons to the conduction band or to distant atoms. Whether a defect holds a charge was tested only in PBEsol or r²SCAN, so a state that is left out might be held with the Fermi level between r²SCAN's band edge and HSE06's. The n-type limit lies beyond r²SCAN's own band edge, so such a state could pin the Fermi level sooner. V on P wasn't calculated, being neutral at the ions' usual charges. But such an added ion may take another charge, so a limit may be too hopeful. A hole or an electron in a wide orbital that is made of a band's own states is taken to move with that band's edge from r²SCAN to HSE06. The formation energies above include that change, which is 1.47 eV for O on V (+). Far inside a band, a charge state that wasn't calculated can form first. So may one that the defect doesn't hold at the band's edge. Such a limit can therefore be too hopeful, by up to about 1 eV.", "A self-trapped electron in the perfect crystal, which isn't counted here, costs nothing with the Fermi level 0.54 eV below the conduction-band bottom, so by this method it pins the Fermi level there first.", "The remaining notes are on the crystal's structure and ground state.", "The crystal lies 21 meV per atom above another structure of this formula, one from the Materials Project in space group P4/n too but with its atoms arranged differently."]}, "run_times": {"this_property": ["Our DFT code, r²SCAN single point, 2 runs (14 atoms): 7 s (54 k-points) and 11 s (216 k-points) on 4 vCPUs (AMD EPYC).", "Our DFT code, r²SCAN single point with band energies, 3 runs (14 atoms): from 6 s (54 k-points, bands at 6 k-points) to 12 s (54 k-points, bands at 67 k-points) on 4 vCPUs (AMD EPYC), summing to 28 s.", "Our DFT code, HSE06 single point with band energies (14 atoms, 54 k-points, bands at 1 k-point): 34 s on 16 vCPUs (AMD EPYC).", "Our DFT code, r²SCAN DFPT Γ-point phonons, permittivity and Born charges with their ground state (14 atoms, 90 k-points, further k-points of its own for the field's response): 34 s on 16 vCPUs (AMD EPYC).", "pydefect, finite-size charge corrections, 167 runs: 2 to 4 s each on 4 vCPUs, summing to 6.7 min.", "Its runs, timed or not, include those on the perfect crystal, and any on an element, but not those behind its hull of competing phases."]}}